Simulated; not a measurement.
{"formula": "SrRh4Sn2", "space_group": "P4_2/mnm", "property": "Bader charges", "method": {"name": "r²SCAN, with Bader's analysis of the density", "program": "our DFT code", "known_error": "In our tests on over 100 crystals, our DFT code's and VASP's mean charges of an element differed by 0.01 e in the median, and by about 0.3 e at most, in perchlorates, where our DFT code's match a calculation with all the electrons."}, "notes": ["A Bader charge is not an oxidation state: in a salt it's usually smaller, and in an alloy it also counts how the atoms share the space.", "Our own script averages the atoms' charges, and gives any maximum of the density on a bond between two like atoms of a non-metal or metalloid to those atoms.", "Electrons between the atoms, as in an electride, count as an atom's unless the density has a maximum there.", "The values leave out spin–orbit coupling."], "values": {"mean_charges_e": {"Sr": 1.36, "Rh": -0.49, "Sn": 0.29}, "mean_basin_volumes_Å3": {"Sr": 18.1, "Rh": 18.9, "Sn": 20.1}}, "structure": {"cell": {"a": 8.138, "c": 4.043}, "sites": [["Sr", "2a", 0, 0, 0], ["Rh", "8i", 0.1436, 0.576, 0], ["Sn", "4f", 0.2735, 0.2735, 0]], "relaxed_in": "r²SCAN", "starting_structure": "a calculated one from the Alexandria database"}, "ground_state": {"method": "r²SCAN", "program": "our DFT code", "energy_above_hull_meV_per_atom": 53, "magnetic_order": "none"}, "run_times": {"this_property": ["Our DFT code, r²SCAN single point with Bader charges (14 atoms, 350 k-points): 64 s on 4 vCPUs (Intel Xeon)."]}}